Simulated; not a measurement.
{"formula": "K2NiFe(CN)6", "space_group": "Fm-3m", "property": "magnetic ground state among collinear orders", "method": {"name": "r²SCAN", "program": "dft", "known_error": "On insulators without a U in our tests, it told rightly whether a magnet has a net moment or is an antiferromagnet in 124 of 135, missed measured ordered moments by 0.4 μB on average, and gave an order to 9 of 22 that really have none. Its competing phases and elements may have used one too. Put on one zero, their energies agreed within 0.13 meV per atom in nine of ten, but about one magnetic run in fifty ended in another state."}, "notes": ["The moments are spins alone, and a site's is that within a sphere whose radius is about 0.4 of its atom's shortest bond."], "caution": "Some of these results are doubtful; see the notes after them.", "structure": {"cell": {"a": 10.159}, "sites": [["K", "8c", 0.25, 0.25, 0.25], ["Ni", "4a", 0, 0, 0], ["Fe", "4b", 0.5, 0.5, 0.5], ["C", "24e", 0.3156, 0, 0], ["N", "24e", 0.2007, 0, 0]], "relaxed_in": "r²SCAN", "starting_structure": "a calculated one from the Materials Project"}, "values": {"magnetic_order": "ferromagnetic", "kind_of_order_is_decided_in_this_method": false, "net_moment_μB_per_formula_unit": 2.0, "magnetisation_T": 0.089, "site_moments_μB": {"Ni": 1.68, "N": 0.03}, "list_of_orders": [{"order": "spins opposed in half of the Ni–Ni pairs at 7.18 Å", "energy_meV_per_magnetic_atom": -0.1}, {"order": "parallel spins", "energy_meV_per_magnetic_atom": 0}, {"order": "spins opposed in 2/3 of the Ni–Ni pairs at 7.18 Å", "energy_meV_per_magnetic_atom": 0.4}, {"order": "no moments", "energy_meV_per_magnetic_atom": 1983}]}, "ground_state": {"method": "r²SCAN", "program": "dft", "energy_above_hull_meV_per_atom": 87}, "notes_on_the_results": {"notes": ["By their coarse meshes of k-points, the list's energies can be several meV off.", "The magnetic order is undecided, since the lowest states are too close to rank with confidence. One of them has opposed spins and no net moment, and the values are for another. The spins lie 7.2 Å or more apart and hardly couple, so they would be paramagnetic at all but the lowest temperatures.", "No state is clearly lower than this one, of those found from four collinear starts. The list's distances and energies, per Ni, are from rougher runs with fewer k-points, on the structure relaxed from parallel spins. With the full k-points, and relaxed only where that promised a gain, the best other state lies 0.1 meV per Ni lower. That is so slight that parallel spins are shown by convention. The gap depends on the order: in r²SCAN and on the same k-points, another state, with opposed spins and no net moment, has a gap that is 0.09 eV wider. In the list, the state at +1983 is a metal.", "Without a U, the gap in r²SCAN of a compound with moments on an open d shell can be several times too narrow."]}}